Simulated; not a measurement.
{"formula": "ScCo5", "space_group": "P6/mmm", "property": "magnetic moments under pressure", "method": {"name": "r²SCAN, from cells of slightly less and more volume with the shape and atoms relaxed, at 0 K", "program": "dft", "known_error": "In our tests of r²SCAN on three strongly magnetic metals, the net moment's fall with pressure was within 12% of the measured one in two of them, but three times too small in YFe₂, and in 29 crystals whose d ln m/d ln V was 1 or more, another meta-GGA found no magnetic order in half, and typically differed by a factor of two in the rest."}, "notes": ["The remaining notes are on the crystal's structure and ground state.", "r²SCAN puts the magnetic metals Cr, Fe and Co too low in energy beside many of their compounds, so one that has been made can seem unstable, most of all where that element is among its competing phases.", "r²SCAN can give a metal moments that are too large, or that the real one lacks, and can choose the wrong order."], "caution": "Some of these results are doubtful; see the notes after them.", "structure": {"cell": {"a": 4.761, "c": 3.957}, "sites": [["Sc", "1a", 0, 0, 0], ["Co", "2c", "1/3", "2/3", 0], ["Co", "3g", 0.5, 0, 0.5]], "relaxed_in": "r²SCAN", "starting_structure": "a calculated one from the Alexandria database"}, "values": {"log_moment_slope_with_log_volume": 0.65, "hydrostatic_bulk_modulus_GPa": 162}, "ground_state": {"method": "r²SCAN", "program": "dft", "energy_above_hull_meV_per_atom": 47, "magnetic_order": "ferromagnetic"}, "notes_on_the_results": {"notes": ["With 2% less and more volume (steps of 0.02 in ln V), and the shape and atoms relaxed, in the same magnetic order, the pressure changes by +3.38 and −3.08 GPa, which is a bulk modulus of 162 GPa. Each 1% of volume changes a by 0.37% and c by 0.25%.", "The integral of the spin density's size, which is 1.79 μB per atom, changes by −1.32% when squeezed and by +1.30% when stretched, so d ln m/d ln V is 0.65. The net moment changes by −0.085 and +0.086 μB per formula unit.", "Its elastic constants didn't settle whether the structure is mechanically stable, and these results are for it with its symmetry kept."]}, "run_times": {"this_property": ["r²SCAN relaxation in a fixed cell, 7 runs (6 atoms, 1,573 k-points, spin-polarised, 1 step): 29 to 47 s each on 16 vCPUs (Intel Xeon), summing to 4.1 min."]}}